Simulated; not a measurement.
{"formula": "Sr2Pt3O8", "space_group": "R-3m", "property": "spin–orbit splittings at the band edges", "method": {"name": "r²SCAN with spin–orbit coupling", "program": "dft", "known_error": "In our tests on 11 semiconductors with no atom heavier than tellurium, r²SCAN's split-off energies were typically 5% under the measured ones (in Carrier and Wei, arXiv:cond-mat/0403409), while its gaps are usually too narrow, and its spin splittings have had only one test against measurement (Sakano et al., arXiv:1205.3005)."}, "notes": ["The bands, and so the gap, were made self-consistent with spin–orbit coupling, with no atom moved.", "The crystal has an inversion, which with time reversal keeps every level twofold, so no band's spins are split.", "Coordinates of k are in the reciprocal axes of the conventional cell."], "caution": "The crystal's structure or ground state is in some doubt; see the notes after the results.", "values": {"r²SCAN_gap_without_the_coupling_eV": 0.99, "r²SCAN_gap_with_the_coupling_eV": 1.06, "valence_top_at": "Γ", "conduction_bottom_at": "near k = (0.03, 0.33, 0.03)", "valence_spin_splitting_meV": 0, "valence_spin_splitting_coefficient_α_eV_Å": 0, "conduction_spin_splitting_meV": 0, "conduction_spin_splitting_coefficient_α_eV_Å": 0}, "structure": {"cell": {"a": 6.322, "c": 16.121}, "sites": [["Sr", "6c", 0, 0, 0.3559], ["Pt", "9d", 0.5, 0, 0.5], ["O", "6c", 0, 0, 0.1082], ["O", "18h", 0.1471, 0.8529, 0.2327]], "relaxed_in": "r²SCAN", "starting_structure": "a calculated one, made by putting other elements into a structure from the Materials Project or the Crystallography Open Database and relaxing it with the learned potential PET-OMat"}, "ground_state": {"method": "r²SCAN", "program": "dft", "energy_above_hull_meV_per_atom": 0, "magnetic_order": "none"}, "notes_on_the_results": {"notes": ["Without the coupling, neither edge is a threefold level that lies clear of the other bands, so no split-off energy is given.", "The remaining notes are on the crystal's structure and ground state.", "In our tests on compounds of Rh, Ir, Pd, Pt or Au with oxygen or a halogen, so narrow a gap in r²SCAN was typically 45 to 65% narrower than HSE06's, which may itself be too wide."]}, "run_times": {"this_property": ["r²SCAN+SOC single point with band energies (13 atoms, 108 k-points, with a search for the band edges over many further k-points): 8 s on 16 vCPUs (AMD EPYC)."]}}